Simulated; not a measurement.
{"material": "amorphous Si₆₅Ge₁₅B₁₁La₉ oxide", "nominal_atomic_percent": {"B": 3.79, "Ge": 5.17, "La": 3.1, "O": 65.52, "Si": 22.41}, "how_its_cells_were_made": "The learned potential PET-MAD-S 1.6 cooled 6 melts of about 100 atoms (starting temperature 3700 to 4500 K) at 100 to 120 K/ps, with its pressure corrected to DFT's, to 45% of their starting temperature, and then to 300 K in a few ps. VASP, in r²SCAN+rVV10 without spin, then relaxed each glass's atoms and volume at 0 K. Springs kept the hot anions from pairing. So fast a quench leaves more disorder than a real glass has, and the composition may really crystallise or unmix.", "cell": "Number 3 of 6. One cell's values scatter about the glass's.", "atoms_in_the_cell": {"B": 3, "Ge": 5, "La": 3, "O": 63, "Si": 22}, "structure": {"method": "A learned potential's quench, last relaxed in r²SCAN+rVV10 by our DFT code.", "cubic_cell_side_angstrom": 11.235, "positions_angstrom": {"B": [[0.61, 10.07, 10.89], [10.9, 3.06, 4.88], [3.72, 1.93, 6.93]], "Ge": [[6.77, 1.92, 2.86], [9.26, 8.89, 2.75], [2.9, 4.1, 8.4], [9.9, 3.3, 10.06], [5.46, 10.76, 7.0]], "La": [[3.77, 2.32, 0.62], [10.7, 10.77, 5.37], [7.06, 5.44, 4.93]], "O": [[6.31, 10.87, 8.5], [4.13, 9.64, 7.02], [1.56, 3.2, 0.8], [1.72, 10.57, 2.28], [1.33, 4.4, 7.68], [4.06, 10.15, 3.35], [10.91, 9.4, 3.18], [8.57, 0.61, 9.55], [5.03, 7.34, 7.84], [7.99, 3.42, 6.51], [10.82, 8.15, 8.33], [4.68, 7.62, 2.84], [3.83, 9.18, 0.88], [9.12, 2.84, 0.31], [5.16, 1.84, 2.4], [11.14, 4.49, 10.25], [8.96, 9.09, 6.59], [1.76, 7.91, 2.37], [0.22, 9.19, 0.64], [0.59, 6.58, 6.48], [6.63, 10.28, 5.81], [2.94, 2.42, 5.87], [3.92, 0.27, 10.88], [9.35, 7.24, 2.35], [7.6, 3.41, 2.48], [9.73, 4.77, 1.88], [2.79, 1.5, 3.23], [5.47, 3.49, 10.93], [8.43, 9.3, 9.16], [2.1, 0.0, 4.9], [7.04, 7.66, 5.32], [7.09, 1.95, 4.6], [3.42, 2.42, 8.17], [2.34, 7.89, 7.93], [4.38, 4.87, 7.84], [9.05, 0.92, 6.18], [1.86, 10.01, 10.39], [7.04, 5.48, 7.6], [4.71, 1.05, 6.63], [9.61, 2.84, 4.55], [8.7, 9.66, 1.33], [9.87, 5.06, 7.37], [5.85, 5.92, 9.89], [4.98, 5.71, 1.06], [10.68, 2.01, 9.14], [9.2, 5.65, 4.39], [0.34, 5.94, 3.18], [7.66, 0.63, 2.07], [0.54, 1.98, 4.68], [8.55, 9.6, 4.2], [0.72, 9.19, 6.21], [10.92, 10.99, 10.51], [1.33, 5.89, 0.67], [0.18, 4.17, 5.42], [6.85, 10.54, 11.0], [8.49, 3.84, 9.16], [2.62, 4.45, 10.07], [4.1, 9.07, 9.57], [7.51, 5.05, 0.47], [2.94, 5.62, 2.74], [5.33, 5.18, 3.64], [10.38, 10.71, 8.03], [6.21, 9.6, 2.09]], "Si": [[2.78, 11.08, 3.38], [7.5, 10.62, 9.54], [0.88, 9.21, 2.09], [10.16, 0.49, 9.3], [3.47, 10.01, 10.74], [8.38, 4.46, 7.7], [7.3, 10.49, 1.31], [2.14, 1.67, 4.72], [3.86, 8.46, 8.11], [5.57, 5.89, 8.33], [4.68, 9.11, 2.24], [1.3, 4.45, 11.12], [1.58, 6.3, 2.21], [9.63, 9.22, 8.07], [8.46, 4.0, 1.25], [0.86, 7.99, 7.24], [5.95, 4.97, 11.21], [4.51, 6.02, 2.58], [0.16, 5.07, 6.77], [8.42, 2.18, 5.48], [7.68, 9.08, 5.52], [9.97, 5.87, 3.03]]}}, "density": {"method": "The volume that VASP's r²SCAN+rVV10 gave after the learned potential's quench.", "known_error": "It was 4% from the measured density (root mean square) in 45 oxide glasses and dense films.", "g_per_cm3": 2.86}, "thermal_conductivity": {"method": "Calculated by the harmonic theory of Allen and Feldman, in r²SCAN+rVV10 without spin, by our plane-wave PAW DFT code. That relaxed the cell's atoms again at its volume, to 0.003 eV/Å, and found its force constants by perturbation theory, at 500 eV and Γ. They were interpolated to 4×4×4 wavevectors, with the long-ranged forces of the Born charges. A mode's diffusivity sums its couplings to the others by the heat flux, and we gave that sum's delta function a Gaussian's standard deviation of 1.5 meV, which is four spacings of the lower half of the modes. The modes have Bose–Einstein statistics, and the structure is frozen at every temperature. Anharmonicity, the long free paths of sound waves, any electrons' heat and a film's interfaces are left out.", "known_error": "It usually reads low, and it failed its check on films. For about 55 bulk oxide glasses at room temperature, it gave a median 0.8 of the measured value, and 0.65 to 1.1 for eight in ten. About a quarter of those were measured as diffusivities, which we multiplied by our own heat capacities. For 19 oxide and nitride films the median was 0.8 too, but that range was 0.5 to 1.6, and it predicted the changes between one laboratory's films no better than assuming none. In–Zn and In–Ga–Zn oxides read 0.45 to 0.75, and no oxide of Hf or Zr could be checked. Other temperatures are nearly unchecked, and the cold values can be much lower still, as Si₃N₄'s was at 100 K.", "at_300_k_w_per_m_k": 0.659, "along_x_y_and_z_at_300_k_w_per_m_k": [0.812, 0.588, 0.578], "by_temperature_w_per_m_k": {"100 K": 0.372, "150 K": 0.486, "200 K": 0.563, "250 K": 0.618, "300 K": 0.659, "400 K": 0.717, "500 K": 0.755, "600 K": 0.78}}, "dielectric_response": {"method": "Perturbation theory in r²SCAN+rVV10 by our DFT code, on a shifted 2×2×2 mesh, with the ions' part from the harmonic modes at Γ. One soft mode can dominate that part in a cell.", "known_error": "These weren't themselves checked against measurements. In 356 oxide cells both constants were a median 2% above those of a method in VASP, whose static constant erred by about 25% against measured oxides. That one was 1.6 to 1.8 times too high for five of nine films with much La or Zr, and only 0.4 to 0.6 of the four highest measured constants, those of Nb₂O₅, SrTa₂O₆, LaLuO₃ and a bismuth borate.", "electronic_dielectric_constant": 2.4, "static_dielectric_constant": 5.73, "mean_born_charges_e": {"B": 2.31, "Ge": 3.3, "La": 3.72, "O": -1.69, "Si": 3.27}}, "run_times": ["r²SCAN+rVV10 relaxation, perturbation theory with a field and Allen–Feldman sums in our DFT code (96 atoms): 316 s on 16 vCPUs (AMD EPYC)."]}